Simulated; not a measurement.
{"formula": "AcTeI", "space_group": "Pmmn", "property": "band gap", "method": {"name": "HSE06, without phonons or spin–orbit coupling, but for the values that name the coupling", "program": "dft", "known_error": "In our tests on 150 semiconductors to which it gave 1 to 4 eV, HSE06 missed the measured gap by 0.3 eV on average, and was up to about 1 eV too narrow in ionic ones."}, "notes": ["The change that spin–orbit coupling makes to the gap is from HSE06 made self-consistent with it.", "In our tests on 16 gaps under 4 eV, HSE06 with the coupling was 0.2 eV narrower than measured on average, and it can be 1 eV narrower in an ionic crystal.", "Coordinates of k are in the reciprocal axes of the conventional cell."], "values": {"band_gap_eV": 2.82, "gap_type": "direct", "valence_top_at": "Γ", "conduction_bottom_at": "Γ", "least_direct_gap_eV": 2.82, "band_gap_with_spin_orbit_eV": 2.61, "least_direct_gap_with_spin_orbit_eV": 2.61}, "structure": {"origin_choice": 2, "cell": {"a": 4.877, "b": 6.477, "c": 8.756}, "sites": [["Ac", "2a", 0.25, 0.25, 0.164], ["Te", "2b", 0.25, 0.75, 0.0956], ["I", "2b", 0.25, 0.75, 0.5829]], "relaxed_in": "r²SCAN+rVV10", "starting_structure": "a calculated one from the Alexandria database"}, "ground_state": {"method": "r²SCAN+rVV10", "program": "dft", "energy_above_hull_meV_per_atom": 96, "band_gap_eV": 2.46, "band_gap_with_spin_orbit_eV": 2.28, "magnetic_order": "none"}, "notes_on_the_results": {"notes": ["The valence bands are as high at the zone-boundary point k = (0, 0, 0.5), to within 0.01 eV.", "The remaining notes are on the crystal's structure and ground state.", "The crystal's relaxation began in space group P2_1/m with 6 atoms in the primitive cell, and ended within 0.03 Å of the higher symmetry of space group Pmmn."]}, "run_times": {"this_property": ["HSE06 single point with band energies, 2 runs (6 atoms): 11 s (18 k-points, bands at 1 k-point) and 32 s (40 k-points, bands at 3 k-points) on 16 vCPUs (Intel Xeon).", "HSE06+SOC single point with band energies (6 atoms, 18 k-points, bands at 1 k-point): 6.8 min on 32 vCPUs (Intel Xeon).", "Together these used 3.8 vCPU-hours."]}}